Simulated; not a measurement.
{"formula": "InAl3As4", "space_group": "P-43m", "property": "surface energy and band edges", "of": {"face": "(1 1 0)", "terminations": ["As, with 2 Al at 0.09 Å beneath it as cut", "InAlAs2, with As at 1.96 Å beneath it as cut"]}, "method": {"name": "r²SCAN on a slab, with HSE06 for the band edges that are marked so", "program": "dft", "known_error": "In our tests on ten faces, ionisation energies were on average 0.4 eV off in HSE06 and 0.8 in r²SCAN, and up to 1.1 and 1.7 too low (MgO), and seven faces' affinities 0.3 and 0.4 eV off on average, and up to 0.9 and 1.2; the surface energy is untested."}, "notes": ["The band edges are the crystal's own, and leave out the face's states in the gap, which either side may hold.", "The cut breaks 6.4 Al–As (2.47 Å) and 2.1 In–As (2.61 Å) bonds per nm², for the two new faces together.", "The slab's two sides differ, so its energy and stress are their means, and any pair of numbers is in the order of the terminations.", "The slab is bare and stoichiometric. A learned potential (PET-OMat) chose its cut and starting positions, from which r²SCAN relaxed it, with its middle held. A reconstruction may have been missed.", "The remaining notes are on the crystal's structure and ground state.", "The gap in r²SCAN is typically 20 to 30% too narrow, by our tests."], "values": {"mean_surface_energy_J_per_m2": 0.76, "ionisation_energy_eV": [5.54, 5.45], "electron_affinity_eV": [3.66, 3.57], "ionisation_energy_hse06_eV": [5.72, 5.62], "electron_affinity_hse06_eV": [3.54, 3.44], "empty_surface_states_below_conduction_bottom_eV": 0.5, "mean_tensile_surface_stress_averaged_over_directions_N_per_m": 0.6, "outer_atoms_move_out_from_slab_middle_A": [{"As": 0.26}, {"Al": -0.52, "In": -0.41, "As": 0.18}]}, "structure": {"cell": {"a": 5.78}, "sites": [["In", "1a", 0, 0, 0], ["Al", "3c", 0, 0.5, 0.5], ["As", "4e", 0.2606, 0.2606, 0.2606]], "relaxed_in": "r²SCAN", "starting_structure": "an ordered model of a disordered alloy, made by putting other elements into a structure from the Materials Project or the Crystallography Open Database and relaxing it with the learned potential PET-OMat", "slab": {"atoms": 40, "thickness_A": 20.4, "surface_cell": {"a": 5.78, "b": 8.17, "gamma": 90.0}}}, "ground_state": {"method": "r²SCAN", "program": "dft", "energy_above_hull_meV_per_atom": 11, "magnetic_order": "none"}, "run_times": {"this_property": ["The learned potential PET-OMat, first guess at the structure, which DFT may not use (8 atoms): 7 s on 4 vCPUs (AMD EPYC).", "The learned potential PET-OMat, screening and relaxations of candidate slabs, 3 runs (at most 128 atoms): from 63 s (1 face) to 4.5 min (9 faces) on 16 vCPUs, summing to 7.0 min.", "r²SCAN single point, 9 runs: from 16 s (40 atoms, 12 k-points, cell with vacuum) to 1.7 min (48 atoms, 50 k-points, cell with vacuum) on 16 vCPUs (AMD EPYC), summing to 7.3 min.", "r²SCAN single point, 11 runs: from 9 s (8 atoms, 80 k-points) to 84 s (8 atoms, 1,300 k-points) on 4 vCPUs (AMD EPYC), summing to 6.0 min.", "r²SCAN relaxation in a fixed cell, 6 runs (cell with vacuum): from 16 s (24 atoms, 9 k-points, 6 steps) to 6.0 min (96 atoms, 4 k-points, 18 steps) on 16 vCPUs (AMD EPYC), summing to 10 min.", "r²SCAN single point with band energies, 3 runs (cell with vacuum): from 31 s (32 atoms, 16 k-points, bands at 24 k-points) to 4.3 min (96 atoms, 9 k-points, bands at 12 k-points) on 16 vCPUs (AMD EPYC), summing to 5.4 min.", "r²SCAN single point with band energies, 2 runs (8 atoms, bands at 1 k-point): 5 s (32 k-points) and 6 s (54 k-points) on 4 vCPUs (AMD EPYC).", "HSE06 single point (8 atoms, 54 k-points): 10 s on 16 vCPUs (AMD EPYC).", "HSE06 single point, 2 runs (24 atoms, cell with vacuum): 3.0 min (9 k-points) and 3.3 min (6 k-points) on 16 vCPUs (AMD EPYC).", "HSE06 single point (64 atoms, 4 k-points, cell with vacuum): 4.0 h on 32 vCPUs (AMD EPYC).", "Together these used 138 vCPU-hours.", "These runs were for 4 cuts of its faces together."]}}